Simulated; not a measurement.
{"formula": "Bi3Sb2Te2", "space_group": "C2/m", "property": "optical response and colour of a metal", "method": {"name": "r²SCAN+rVV10", "program": "dft", "known_error": "In our tests on 21 metals, its reflectance near 633 nm missed the measured one by 4 percentage points in the median, but by 19 to 28 in copper, TiN and AuAl₂, and in an earlier test by 38 in VN."}, "notes": ["The spectrum is that of independent particles, without local fields or spin–orbit coupling. The free electrons' damping isn't calculated, but taken as 0.1 eV. The transitions between bands are smeared by 0.1 eV, and their lifetimes, which would smooth peaks and dips, are left out.", "A reflectance is a flat surface's at normal incidence, and the colour is that of its mirror reflection in daylight. They and ε are means over polarisations. The film is free-standing and has that mean ε, and the sunlight is AM1.5G. The sphere is far smaller than the wavelength, and a value for a range is a mean over photon energy.", "Local fields would change ε most for light polarised perpendicular to its layers.", "The lowest plasmon is taken as the first energy at which ε₁ rises through zero with an ε₂ under 2, or under 5 if that zero is sharp. The strongest peak of energy loss can lie far higher. Over 8 eV ε₁ often grazes zero, so the plasmon can be many eV wide, and another zero could have counted. Its energy hasn't been tested against measurement."], "structure": {"cell": {"a": 15.59, "b": 4.449, "c": 7.494, "beta": 110.45}, "sites": [["Bi", "2a", 0, 0, 0], ["Bi", "4i", 0.3013, 0, 0.334], ["Sb", "4i", 0.0805, 0, 0.4476], ["Te", "4i", 0.3555, 0, 0.9791]], "relaxed_in": "r²SCAN+rVV10", "starting_structure": "a calculated one from the Alexandria database"}, "values": {"unscreened_plasma_energy_of_free_electrons_eV": 2.83, "least_unscreened_plasma_energy_over_polarisations_eV": 1.73, "polarisation_of_plasmon_and_onset": "in the direction in which the crystal conducts best", "lowest_plasmon_eV": 16.04, "interband_onset_eV": null, "reflectance_percent": {"450 nm": 60, "550 nm": 59, "633 nm": 59, "650 nm": 58}, "permittivity_at_633_nm": {"ε1": 8.7, "ε2": 35}, "interband_ε2": {"0.5 eV": 20, "0.75 eV": 13, "1 eV": 12, "1.25 eV": 19, "1.5 eV": 33, "2 eV": 35, "3 eV": 19, "5 eV": 6.0}, "colour_CIELAB": {"L*": 81, "a*": 1, "b*": 0, "C*": 1}, "sunlight_absorbed_by_an_opaque_piece_percent": 44, "daylight_through_a_10_nm_film_percent": 14, "width_of_hyperbolic_range_eV": 0.01, "absorption_of_a_small_sphere_in_water_um2_per_um3": {"400 to 700 nm": 10, "700 to 1350 nm": 2.7}, "mean_interband_ε2_from_800_to_2500_nm": 18}, "ground_state": {"method": "r²SCAN+rVV10", "program": "dft", "energy_above_hull_meV_per_atom": 100, "magnetic_order": "none"}, "notes_on_the_results": {"notes": ["The free electrons' plasma energy is 2.83 eV (3.6 at 28° from c, 2.9 at 48° from a and 1.7 along b). The plasmon is given for light polarised in the direction in which the crystal conducts best. That polarisation's ε₁ first rises through zero at 0.78 eV, but with an ε₂ of 20 that is too damped to count as a plasmon. The lowest zero that is sharp, or has little loss, is the plasmon at 16.04 eV.", "Up to 8 eV, the mean ε₂ of the transitions between bands has local peaks of 20 at 0.6 eV and 35 at 1.9 eV. For light polarised in the direction in which the crystal conducts best, the ε₂ of the transitions between bands is already over 1 at 0.3 eV, the lowest energy that is looked at, so no onset is given. A clear window, in which it stays under 1 just above the plasmon, is looked for only where the plasmon lies under 5 eV.", "At 633 nm, depending on the polarisation, the reflectance runs from 55 to 64%, a contrast of 8 points by the unrounded values.", "The absorption of a small sphere of it in water has no strong, clear peak between 0.5 and 5 eV, but rises to 81 μm² per μm³ by 5 eV. The sphere's plasmon needs ε₁ near −3.5 and a small ε₂.", "From 0.3 eV, the lowest energy that is looked at, to 0.80 eV, ε₁ is negative for one polarisation and positive for another, and that is the widest of several such stretches. But to count as hyperbolic it has to be larger in size than ε₂ in both, and no such range is 0.05 eV wide. Within that stretch it comes nearest at 0.36 eV, where ε is −41 + 38i at 19° from c and 16 + 14i along b.", "The remaining notes are on the crystal's structure and ground state.", "Spin–orbit coupling takes the ground state's density of states at the Fermi level from 0.25 to 0.42 per eV per atom."]}, "run_times": {"this_property": ["r²SCAN+rVV10 single point with independent-particle optics (7 atoms, 270 k-points, 65 empty bands): 5.1 min on 16 vCPUs (AMD EPYC)."]}}